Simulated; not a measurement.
{"formula": "MgCo2(PO4)2", "space_group": "P2_1/c", "property": "relaxed structure and formation energy", "method": {"name": "r²SCAN+U (U = 2.3 eV on Co)", "program": "dft", "known_error": "On oxides and halides with a U in our tests, it missed measured formation enthalpies by 0.03 eV per atom and volumes by 1% on average. Its competing phases and elements may have used any of our builds. Put on one zero, their energies agreed within 0.13 meV per atom in nine of ten, but about one magnetic run in fifty ended in another state."}, "notes": ["A learned potential took the relaxation's first steps, and DFT finished it. No distortion of lower symmetry was looked for, except any that an order of spins or orbitals brings, so the crystal may be unstable against one.", "The hull is built from a list of measured and predicted phases of these elements, in the same method. Most of those were relaxed by a learned potential and then loosely by DFT, which in a few left the potential's cell as it was.", "The energies of the metals with a U, and of O₂, F₂ and Cl₂, each have a shift that is fitted to measured formation enthalpies.", "A label such as O1 counts that element's sites, in the structure's order.", "The formation energy is relative to hcp Mg, Co's fitted energy, black P (measured enthalpies usually start from red P or else from white P, which lies higher) and O₂'s fitted energy.", "The relaxed crystal is itself among the listed phases, one from the Materials Project.", "Its gap is called direct or indirect in the zone of the magnetic cell, which is twice as large as the crystal's primitive cell and folds its bands.", "In our tests on oxides, the gap in r²SCAN with a U missed measured ones by 0.5 eV on average, and was about as often too wide as too narrow.", "r²SCAN+U can choose the wrong magnetic order, or give one to a crystal that really has none."], "caution": "Some of these results are doubtful; see the notes after them.", "structure": {"cell": {"a": 5.08, "b": 8.299, "c": 8.801, "beta": 120.46}, "sites": [["Mg", "2a", 0, 0, 0], ["Co", "4e", 0.0242, 0.1405, 0.6163], ["P", "4e", 0.3394, 0.6941, 0.3012], ["O", "4e", 0.1909, 0.6369, 0.7415], ["O", "4e", 0.196, 0.5791, 0.141], ["O", "4e", 0.2608, 0.6388, 0.4394], ["O", "4e", 0.3139, 0.1948, 0.1221]], "relaxed_in": "r²SCAN+U (U = 2.3 eV on Co)", "before_relaxation": {"source": "a calculated one from the Materials Project", "space_group": "P2_1/c", "cell": {"a": 5.104, "b": 8.413, "c": 8.918, "beta": 120.33}, "sites": [["Mg", "2a", 0, 0, 0], ["Co", "4e", 0.0229, 0.1413, 0.6138], ["P", "4e", 0.3355, 0.6935, 0.3001], ["O", "4e", 0.1869, 0.6383, 0.7414], ["O", "4e", 0.1901, 0.5787, 0.1407], ["O", "4e", 0.2589, 0.639, 0.4388], ["O", "4e", 0.3169, 0.1939, 0.1249]]}}, "values": {"formation_energy_eV_per_atom": -2.353, "energy_above_hull_meV_per_atom": 0, "band_gap_eV": 3.81, "gap_is_direct": true, "least_direct_gap_eV": 3.81, "density_g_per_cm3": 3.45, "volume_Å3_per_atom": 12.3, "magnetic_order": "antiferromagnetic", "kind_of_order_is_decided_in_this_method": true, "net_moment_μB_per_formula_unit": 0.0, "dimensions_of_bonding": 3, "is_polar": false, "nearest_neighbours_Å": {"P–O": 1.53, "Co–O": 1.98, "Mg–O": 2.02}, "neighbours": {"Mg": "6 O (2 at 2.02, 2 at 2.14 and 2 at 2.16 Å) [MgO₆ octahedron, angles 82 to 98°]", "Co": "5 O at 1.98 to 2.23 Å", "P": "4 O (2 at 1.53 and 2 at 1.55 Å)", "O1 and O3": "1 P at 1.53 to 1.55 Å, 1 Co at 2.04 to 2.23 Å and 1 Mg at 2.02 to 2.16 Å", "O2": "1 P at 1.55 Å and 2 Co at 1.98 and 2.02 Å", "O4": "1 P at 1.53 Å, 1 Co at 1.99 Å and 1 Mg at 2.14 Å"}, "shortest_distances_of_other_pairs_Å": {"Co–Co": 3.03, "Mg–Co": 3.14}, "lowest_mixture_of_other_formulas": [{"formula": "Co3(PO4)2", "space_group": "P2_1/c", "share_of_atoms": 0.667, "formation_energy_eV_per_atom": -2.041, "structure_is_from": "the Materials Project"}, {"formula": "Mg3(PO4)2", "space_group": "P2_1/c", "share_of_atoms": 0.333, "formation_energy_eV_per_atom": -2.946, "structure_is_from": "the Materials Project"}], "energy_above_that_mixture_meV_per_atom": -10}, "notes_on_the_results": {"notes": ["Through its 6 O, Mg shares edges with 2 Co, and corners with 2 Co and 6 P. Through its 5 O, Co shares edges with 1 Mg, 1 Co and 1 P, and corners with 1 Mg and 3 P. Through its 4 O, P shares an edge with 1 Co, and corners with 3 Mg and 3 Co.", "Learned potentials relaxed some other structures of this formula and put them higher, and DFT didn't calculate them. The nearest are in space groups Amm2 and P1, and are estimated to lie about 85 and 105 meV per atom higher.", "Occupations of the d shells' natural orbitals, out of 1 for each spin, with U = 2.3 eV on Co: Co, majority 1.00 × 3, 0.99 × 2 and minority 1.00, 0.99, 0.12, 0.08, 0.07.", "The electrons with a U may settle in several states, and this is the lowest that a search found in this cell."]}, "run_times": {"relaxation_and_ground_state": ["The learned potential PET-OMat, first guess at the structure, which DFT may not use (26 atoms): 17 s on 4 vCPUs (AMD EPYC).", "r²SCAN+U single point, 23 runs (spin-polarised): from 10 s (26 atoms, 36 k-points) to 90 s (26 atoms, 144 k-points) on 16 vCPUs, summing to 9.1 min.", "r²SCAN+U single point (26 atoms, 36 k-points, light settings): 14 s on 4 vCPUs (AMD EPYC).", "r²SCAN+U search for the lowest filling of the orbitals, 2 runs (spin-polarised, light settings): 42 s (52 atoms, 6 k-points) and 2.4 min (26 atoms, 12 k-points) on 4 vCPUs (AMD EPYC).", "r²SCAN+U relaxation (26 atoms, 36 k-points, spin-polarised, 5 steps): 20 s on 16 vCPUs (AMD EPYC).", "r²SCAN+U single point with band energies, 2 runs (52 atoms, 72 k-points, spin-polarised): 44 s (bands at 7 k-points) and 2.0 min (bands at 75 k-points) on 16 vCPUs (AMD EPYC).", "Together these used 3.5 vCPU-hours."]}}